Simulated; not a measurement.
{"formula": "CaNi2RhGa4", "space_group": "R-3m", "property": "relaxed structure and formation energy", "method": {"name": "r²SCAN", "program": "dft", "known_error": "On alloys and other crystals with few anions or none in our tests, it missed measured formation enthalpies by 0.05 eV per atom and volumes by 1.5% on average. Its competing phases and elements may have used any of our builds. Put on one zero, their energies agreed within 0.13 meV per atom in nine of ten, but about one magnetic run in fifty ended in another state."}, "notes": ["A learned potential took the relaxation's first steps, and DFT finished it. No distortion of lower symmetry was looked for, except any that an order of spins or orbitals brings, so the crystal may be unstable against one.", "The hull is built from a list of measured and predicted phases of these elements, in the same method. Most of those were relaxed by a learned potential and then loosely by DFT, which in a few left the potential's cell as it was.", "In our tests the cohesive energies of 22 transition metals missed by 0.4 eV per atom on average, and a compound carries its elements' errors in proportion.", "The states at the Fermi level are averaged over about 0.1 eV.", "A label such as Ga1 counts that element's sites, in the structure's order.", "The formation energy is relative to fcc Ca, ferromagnetic fcc Ni, fcc Rh and α-Ga.", "Our list of phases has no other structure of this formula, so none was compared."], "values": {"formation_energy_eV_per_atom": -0.487, "energy_above_hull_meV_per_atom": 80, "cohesive_energy_eV_per_atom": 4.01, "band_gap_eV": 0.0, "states_at_fermi_level_per_eV_per_atom": 0.43, "unenhanced_sommerfeld_coefficient_mJ_per_K2_per_mol_of_atoms": 1.0, "density_g_per_cm3": 6.87, "volume_Å3_per_atom": 16.3, "magnetic_order": "none", "dimensions_of_bonding": 3, "is_polar": false, "nearest_neighbours_Å": {"Ni–Ga": 2.43, "Rh–Ga": 2.55, "Ca–Ga": 3.07}, "neighbours": {"Ca": "6 Ga at 3.07 Å [octahedron, angles 83 to 97°]", "Ni": "7 Ga (3 at 2.43, 3 at 2.52 and 1 at 2.65 Å) and 3 Rh at 2.86 Å", "Rh": "8 Ga (6 at 2.55 and 2 at 2.59 Å) and 6 Ni at 2.86 Å", "Ga1": "4 Ni (3 at 2.43 and 1 at 2.65 Å), 3 Rh at 2.55 Å and 3 Ga at 2.82 Å", "Ga2": "3 Ni at 2.52 Å, 1 Rh at 2.59 Å, 3 Ga at 2.82 Å and 3 Ca at 3.07 Å"}, "shortest_distances_of_other_pairs_Å": {"Ca–Ni": 3.75}, "lowest_mixture_of_other_formulas": [{"formula": "CaNi2Ga3", "space_group": "Cmcm", "share_of_atoms": 0.75, "formation_energy_eV_per_atom": -0.514, "structure_is_from": "the Materials Project"}, {"formula": "RhGa", "space_group": "Pm-3m", "share_of_atoms": 0.25, "formation_energy_eV_per_atom": -0.727, "structure_is_from": "the Materials Project"}], "energy_above_that_mixture_meV_per_atom": 80}, "structure": {"cell": {"a": 4.056, "c": 27.459}, "sites": [["Ca", "3a", 0, 0, 0], ["Ni", "6c", 0, 0, 0.2265], ["Rh", "3b", 0, 0, 0.5], ["Ga", "6c", 0, 0, 0.1299], ["Ga", "6c", 0, 0, 0.4058]], "relaxed_in": "r²SCAN", "before_relaxation": {"source": "a calculated one from the Alexandria database", "space_group": "R-3m", "cell": {"a": 4.106, "c": 27.619}, "sites": [["Ca", "3a", 0, 0, 0], ["Ni", "6c", 0, 0, 0.2274], ["Rh", "3b", 0, 0, 0.5], ["Ga", "6c", 0, 0, 0.1298], ["Ga", "6c", 0, 0, 0.4044]]}}, "notes_on_the_results": {"notes": ["No lower state came from starting with parallel or opposed spins."]}, "run_times": {"relaxation_and_ground_state": ["The learned potential PET-OMat, first guess at the structure, which DFT may not use (8 atoms): 9 s on 4 vCPUs (AMD EPYC).", "r²SCAN single point, 8 runs (8 atoms): from 7 s (392 k-points, light settings) to 18 s (338 k-points, spin-polarised, light settings) on 4 vCPUs (AMD EPYC), summing to 1.7 min.", "r²SCAN single point, 4 runs (16 atoms, spin-polarised, light settings): from 12 s (169 k-points) to 28 s (196 k-points) on 16 vCPUs (AMD EPYC), summing to 72 s.", "r²SCAN relaxation (8 atoms, 392 k-points, 6 steps): 7 s on 16 vCPUs (AMD EPYC).", "r²SCAN single point with band energies (8 atoms, 432 k-points, bands at 208 k-points): 10 s on 16 vCPUs (AMD EPYC).", "Together these used 31 vCPU-minutes."]}}